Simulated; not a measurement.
{"formula": "YRh3Si2", "space_group": "Imma", "property": "Raman spectrum", "method": {"name": "harmonic modes at Γ, from force constants by perturbation theory in r²SCAN", "program": "The DFT code, with our own scripts for the modes and their symmetries", "known_error": "In our tests on 8 metals, half of 23 measured Raman lines were met within 2.1%, but three were 13 to 15% off."}, "notes": ["Only a few kinds of bond are examined in naming a mode's motion, so it may also stretch others.", "The lines' areas aren't calculated.", "The k-points can move a metal's low modes far: in our tests a denser mesh raised one by half in one metal, and made a large imaginary one real in another."], "caution": "Some of these results are doubtful; see the notes after them.", "structure": {"cell": {"a": 7.133, "b": 9.571, "c": 5.522}, "sites": [["Y", "4e", 0, 0.25, 0.7081], ["Rh", "4c", 0.25, 0.25, 0.25], ["Rh", "8f", 0.2848, 0, 0], ["Si", "8h", 0, 0.078, 0.1954]], "relaxed_in": "r²SCAN", "starting_structure": "a calculated one from the Materials Project"}, "values": {"lines_allowed_by_symmetry": 15, "strongest_line_cm-1": null, "strongest_line_percent_of_area": null, "strongest_line_efficiency_1e-9_per_cm_per_sr": null, "total_efficiency_1e-9_per_cm_per_sr": null, "lines": [{"frequency_cm-1": 103, "symmetry": "B1g", "kinetic_energy_and_motion": "Rh 100%"}, {"frequency_cm-1": 108, "symmetry": "Ag", "kinetic_energy_and_motion": "Y 94%"}, {"frequency_cm-1": 128, "symmetry": "B3g", "kinetic_energy_and_motion": "Y 99%"}, {"frequency_cm-1": 148, "symmetry": "B2g", "kinetic_energy_and_motion": "Rh 85%"}, {"frequency_cm-1": 158, "symmetry": "B2g", "kinetic_energy_and_motion": "Y 86%"}, {"frequency_cm-1": 172, "symmetry": "Ag", "kinetic_energy_and_motion": "Rh 89%"}, {"frequency_cm-1": 182, "symmetry": "B3g", "kinetic_energy_and_motion": "Rh 90%"}, {"frequency_cm-1": 218, "symmetry": "B1g", "kinetic_energy_and_motion": "Rh 100%"}, {"frequency_cm-1": 246, "symmetry": "B2g", "kinetic_energy_and_motion": "Rh 88%"}, {"frequency_cm-1": 310, "symmetry": "B3g", "kinetic_energy_and_motion": "Si 89%; stretches Rh–Si"}, {"frequency_cm-1": 342, "symmetry": "Ag", "kinetic_energy_and_motion": "Si 99%; stretches Rh–Si"}, {"frequency_cm-1": 365, "symmetry": "Ag", "kinetic_energy_and_motion": "Si 91%; stretches Rh–Si"}, {"frequency_cm-1": 403, "symmetry": "B3g", "kinetic_energy_and_motion": "Si 100%; stretches Rh–Si"}, {"frequency_cm-1": 409, "symmetry": "B1g", "kinetic_energy_and_motion": "Si 100%; stretches Rh–Si"}, {"frequency_cm-1": 428, "symmetry": "B2g", "kinetic_energy_and_motion": "Si 87%; stretches Rh–Si"}], "optical_modes_by_where_symmetry_allows_them": {"Raman": "4Ag + 3B1g + 4B2g + 4B3g", "infrared": "6B1u + 5B2u + 4B3u", "neither Raman nor infrared": "3Au"}}, "ground_state": {"method": "r²SCAN", "program": "dft", "energy_above_hull_meV_per_atom": 0, "magnetic_order": "none"}, "notes_on_the_results": {"notes": ["In r²SCAN the crystal has no gap, so any laser would be in resonance.", "A separate calculation of its harmonic spectrum, by frozen waves, found no imaginary mode at its own wavevectors.", "The remaining notes are on the crystal's structure and ground state.", "Learned potentials relaxed some other structures of this formula and put them higher, and DFT didn't calculate them, so one may still be lower."]}, "run_times": {"this_property": ["r²SCAN DFPT Γ-point phonons with their ground state (12 atoms, 576 k-points): 29 min on 16 vCPUs (AMD EPYC)."]}}